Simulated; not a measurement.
{"formula": "ZrRh2Ir", "space_group": "P4/mmm", "property": "Bader charges", "method": {"name": "r²SCAN, with Bader's analysis of the density", "program": "our DFT code", "known_error": "In our tests on over 100 crystals, our DFT code's and VASP's mean charges of an element differed by 0.01 e in the median, and by about 0.3 e at most, in perchlorates, where our DFT code's match a calculation with all the electrons."}, "notes": ["A Bader charge is not an oxidation state: in a salt it's usually smaller, and in an alloy it also counts how the atoms share the space.", "Our own script averages the atoms' charges, and gives any maximum of the density on a bond between two like atoms of a non-metal or metalloid to those atoms.", "Electrons between the atoms, as in an electride, count as an atom's unless the density has a maximum there.", "The values leave out spin–orbit coupling."], "structure": {"cell": {"a": 3.937, "c": 3.94}, "sites": [["Zr", "1a", 0, 0, 0], ["Rh", "2e", 0, 0.5, 0.5], ["Ir", "1c", 0.5, 0.5, 0]], "relaxed_in": "r²SCAN", "starting_structure": "a calculated one from the Alexandria database"}, "values": {"mean_charges_e": {"Zr": 1.79, "Rh": -0.48, "Ir": -0.84}, "mean_basin_volumes_Å3": {"Zr": 11.4, "Rh": 15.8, "Ir": 18.2}}, "ground_state": {"method": "r²SCAN", "program": "our DFT code", "energy_above_hull_meV_per_atom": 2, "magnetic_order": "none"}, "run_times": {"this_property": ["Our DFT code, r²SCAN single point with Bader charges (4 atoms, 3,528 k-points): 18 s on 4 vCPUs (AMD EPYC)."]}}